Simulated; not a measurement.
{"formula": "Fe3Pt", "space_group": "Pm-3m", "property": "shifts of the vibrations at Γ with pressure", "method": {"name": "harmonic modes at Γ, from force constants by displacements in r²SCAN, in cells with 2% less and more volume, with the shape and atoms relaxed, in the same magnetic order", "program": "The DFT code, with our own scripts for the modes and their slopes", "known_error": "In our only test on a metal, Sb, the slope was nearly twice the measured one, while in 14 insulators without moments, half of 62 measured slopes, all under 10 cm⁻¹ per GPa, were met within 0.4."}, "notes": ["A Grüneisen parameter is −d ln ν/d ln V, and a slope is that times the frequency over the bulk modulus, both at zero pressure and 0 K.", "In our tests, two codes' Grüneisen parameters differed by up to 0.15 for lines above 170 cm⁻¹, and mostly by up to 0.4 for those from 90 to 150, and none under 90 was compared. For a line near 90 cm⁻¹ that pressure softens fast, they were −5.9 and −4.4.", "The k-points can move a metal's low modes far: in our tests a denser mesh raised one by half in one metal, and made a large imaginary one real in another.", "The values leave out spin–orbit coupling.", "The remaining notes are on the crystal's structure and ground state.", "A real form can lie above another if it is made at high pressure or temperature. DFT can also misrank two forms, as r²SCAN puts rutile above anatase, and hcp Co above bcc.", "r²SCAN puts the magnetic metals Cr, Fe and Co too low in energy beside many of their compounds, so one that has been made can seem unstable, most of all where that element is among its competing phases.", "r²SCAN can give a metal moments that are too large, or that the real one lacks, and can choose the wrong order."], "caution": "Some of these results are doubtful; see the notes after them.", "values": {"highest_mode_slope_cm-1_per_GPa": 3.1, "highest_mode_gruneisen_parameter": 2.11, "least_gruneisen_parameter_of_modes_from_50_cm-1": 2.11, "modes": [{"frequency_cm-1": 117, "symmetry": "T1u", "allowed_in": "infrared", "gruneisen_parameter": 2.4, "slope_cm-1_per_GPa": 1.5, "kinetic_energy_and_motion": "Fe 69%, Pt 31%"}, {"frequency_cm-1": 198, "symmetry": "T2u", "allowed_in": "neither Raman nor infrared", "gruneisen_parameter": 2.24, "slope_cm-1_per_GPa": 2.3, "kinetic_energy_and_motion": "Fe 100%"}, {"frequency_cm-1": 276, "symmetry": "T1u", "allowed_in": "infrared", "gruneisen_parameter": 2.11, "slope_cm-1_per_GPa": 3.1, "kinetic_energy_and_motion": "Fe 85%, Pt 15%"}], "bulk_modulus_GPa": 190}, "structure": {"cell": {"a": 3.746}, "sites": [["Fe", "3c", 0, 0.5, 0.5], ["Pt", "1a", 0, 0, 0]], "relaxed_in": "r²SCAN", "starting_structure": "a measured one from the Crystallography Open Database"}, "ground_state": {"method": "r²SCAN", "program": "dft", "energy_above_hull_meV_per_atom": 52, "magnetic_order": "ferromagnetic"}, "notes_on_the_results": {"notes": ["If it's really a metal, free electrons largely hide the infrared lines.", "Its harmonic spectrum, by frozen waves, has a mode of 131i cm⁻¹ at M, so the crystal may distort at 0 K, and all of this is for the undistorted structure. r²SCAN can invent an imaginary mode in a magnetic metal: in our test it gave a stable ferromagnet (hcp Co) a large one, in two programs.", "The remaining notes are on the crystal's structure and ground state.", "The crystal lies 52 meV per atom above another structure of this formula, one from Alexandria in space group Pm-3n."]}, "run_times": {"this_property": ["r²SCAN relaxation in a fixed cell, 3 runs (4 atoms, 4,000 k-points, spin-polarised, 1 step): 8 to 10 s each on 16 vCPUs (AMD EPYC), summing to 26 s.", "r²SCAN finite-difference Γ-point phonons with their ground state, 3 runs (4 atoms, 4,000 k-points, spin-polarised): 94 s to 1.8 min each on 16 vCPUs (AMD EPYC), summing to 5.0 min.", "Together these used 87 vCPU-minutes."]}}